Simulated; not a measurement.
{"formula": "KCO2N5", "space_group": "P2_1/c", "property": "band gap", "method": {"name": "HSE06, without phonons or spin–orbit coupling, but for the values that name the coupling", "program": "dft"}, "notes": ["Coordinates of k are in the reciprocal axes of the conventional cell."], "values": {"band_gap_eV": 4.21, "gap_type": "indirect", "valence_top_at": "zone-boundary point k = (0.5, 0, 0)", "conduction_bottom_at": "zone-boundary point k = (0.5, 0, −0.5)", "least_direct_gap_eV": 4.24, "least_direct_gap_at": "zone-boundary point k = (0.5, 0, 0)", "band_gap_with_spin_orbit_eV": 4.21}, "structure": {"cell": {"a": 4.799, "b": 13.284, "c": 7.979, "beta": 96.53}, "sites": [["K", "4e", 0.159, 0.1351, 0.258], ["C", "4e", 0.4502, 0.6208, 0.7862], ["O", "4e", 0.2216, 0.1338, 0.8972], ["O", "4e", 0.3549, 0.5155, 0.3287], ["N", "4e", 0.1412, 0.6355, 0.948], ["N", "4e", 0.237, 0.7272, 0.9149], ["N", "4e", 0.2749, 0.5668, 0.8679], ["N", "4e", 0.3633, 0.0771, 0.8201], ["N", "4e", 0.4332, 0.7194, 0.8122]], "relaxed_in": "r²SCAN", "starting_structure": "a measured one from the Crystallography Open Database"}, "ground_state": {"method": "r²SCAN", "program": "dft", "energy_above_hull_meV_per_atom": 636, "band_gap_eV": 3.08, "magnetic_order": "none"}, "notes_on_the_results": {"notes": ["Spin–orbit coupling doesn't change the gap in r²SCAN on this structure, and so is taken not to change HSE06's."], "on_the_method": {"known_error": "In our tests on crystals other than halides to which it gave 4 to 6 eV, HSE06 missed 14 measured band gaps by 0.4 eV on average, nearly always too narrow, and 28 edges of absorption by as much, either way."}}, "run_times": {"this_property": ["HSE06 single point with band energies (36 atoms, 12 k-points, bands at 8 k-points): 54 s on 16 vCPUs (AMD EPYC).", "r²SCAN+SOC single point with band energies (36 atoms, 20 k-points, with a search for the band edges over many further k-points): 34 s on 16 vCPUs (AMD EPYC).", "Together these used 23 vCPU-minutes.", "Of these, the runs added for a study of the band edges with spin–orbit coupling (methods run: r²SCAN+SOC) used 9.1 vCPU-minutes.", "A calculation may also rest on runs that weren't added for it."]}}